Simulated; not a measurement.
{"formula": "YO(NO3)", "space_group": "Pcca", "property": "Seebeck coefficient against doping and temperature", "of": {"carriers": "holes"}, "method": {"name": "Boltzmann equation at a constant relaxation time, on r²SCAN's bands with spin–orbit coupling and without rVV10", "program": "The DFT code and BoltzTraP2 26.3.1", "known_error": "In our only tests with gaps over 1 eV in r²SCAN, on three oxides and TiCoSb, whose gaps reach 2.2 eV, it fell short of all 14 measured coefficients, typically by a third. Our checks add no k-points between the lines that a note describes, so a value can occasionally be off by several times what they show, above all where many bands cross near an edge, as in a supercell."}, "notes": ["Each mass is that of one parabolic band with as many holes and the same conductivity or Seebeck coefficient.", "While one sign of carrier conducts, the coefficient depends on how the relaxation time changes with energy, and not on its length. The second set of values has scattering in proportion to the density of states, which in doped crystals missed measurements by more, nearly always falling short, and sometimes had the wrong sign.", "Doping only moves the Fermi level in the static crystal's bands, which is crude at 10²¹ per cm³. Phonon drag and polarons are left out, and whether the crystal can be so doped or so heated isn't calculated.", "The remaining notes are on the crystal's structure and ground state.", "The gap in r²SCAN+rVV10 is typically 20 to 30% too narrow, by our tests."], "caution": "Some of these results are doubtful; see the notes after them.", "values": {"net_doping_per_cm3": [1e+18, 1e+19, 1e+20, 1e+21], "seebeck_coefficient_microvolt_per_K": {"300 K": [771, 573, 375, 178], "600 K": [814, 616, 417, 217], "900 K": [835, 636, 438, 237]}, "seebeck_coefficient_with_scattering_by_density_of_states_microvolt_per_K": {"300 K": [760, 562, 365, 179], "600 K": [816, 618, 419, 220], "900 K": [834, 635, 436, 235]}, "seebeck_coefficient_by_axis_microvolt_per_K": {"a": {"300 K": [778, 580, 381, 181], "600 K": [813, 615, 416, 214], "900 K": [831, 633, 434, 233]}, "b": {"300 K": [712, 514, 315, 122], "600 K": [886, 688, 492, 317], "900 K": [982, 783, 586, 392]}, "c": {"300 K": [766, 567, 370, 177], "600 K": [814, 616, 418, 217], "900 K": [834, 636, 437, 237]}}, "conductivity_over_relaxation_time_1e18_per_ohm_m_s": {"300 K": [0.011, 0.11, 1.1, 10], "600 K": [0.009, 0.09, 0.9, 8.7], "900 K": [0.0074, 0.074, 0.74, 7.1]}, "conductivity_over_relaxation_time_by_axis_1e18_per_ohm_m_s": {"a": {"300 K": [0.015, 0.15, 1.5, 15], "600 K": [0.013, 0.13, 1.3, 12], "900 K": [0.01, 0.1, 1.0, 9.9]}, "b": {"300 K": [0.00025, 0.0025, 0.024, 0.18], "600 K": [0.00019, 0.0019, 0.019, 0.18], "900 K": [0.00027, 0.0027, 0.027, 0.29]}, "c": {"300 K": [0.017, 0.17, 1.7, 16], "600 K": [0.014, 0.14, 1.4, 13], "900 K": [0.012, 0.12, 1.2, 11]}}, "fermi_level_below_the_valence_band_top_eV": {"300 K": [-0.17, -0.12, -0.05, 0.01], "600 K": [-0.39, -0.28, -0.16, -0.03], "900 K": [-0.63, -0.45, -0.27, -0.08]}, "conductivity_mass_in_electron_masses": {"300 K": [2.6, 2.6, 2.6, 2.8], "600 K": [3.1, 3.1, 3.1, 3.3], "900 K": [3.8, 3.8, 3.8, 4.0]}, "seebeck_mass_in_electron_masses": {"300 K": [8.6, 8.6, 8.5, 7.9], "600 K": [6.0, 6.0, 6.0, 5.5], "900 K": [4.7, 4.7, 4.7, 4.4]}, "highest_power_factor_over_relaxation_time_1e10_W_per_m_K2_s": {"300 K": 33, "600 K": 41, "900 K": 40}, "doping_at_that_power_factor_per_cm3": {"300 K": 1e+21, "600 K": 1e+21, "900 K": 1e+21}, "seebeck_coefficient_at_that_power_factor_microvolt_per_K": {"300 K": 178, "600 K": 217, "900 K": 237}, "gap_of_these_bands_eV": 3.3}, "structure": {"cell": {"a": 5.449, "b": 9.185, "c": 5.45}, "sites": [["Y", "4c", 0, 0.1228, 0.25], ["N", "4c", 0, 0.6434, 0.25], ["O", "4c", 0, 0.5136, 0.25], ["O", "4d", 0.25, 0, 0.0105], ["O", "8f", 0.1404, 0.2823, 0.8926]], "relaxed_in": "r²SCAN+rVV10", "starting_structure": "a calculated one from the Materials Project"}, "ground_state": {"method": "r²SCAN+rVV10", "program": "dft", "energy_above_hull_meV_per_atom": 0, "magnetic_order": "none"}, "notes_on_the_results": {"notes": ["The bands have a gap of 3.30 eV, against a gap of 3.30 eV without spin–orbit coupling.", "Within 0.3 eV of their top, the valence bands have maxima at the zone-boundary point k = (0.5, 0, 0) (one valley, shared by 2 bands), at the zone-boundary point k = (0, 0.5, 0.5) (one valley, shared by 2 bands, 0.01 eV lower), at Γ (one valley, 0.08 eV lower), at a point near k = (0, 0.5, 0.11) (2 valleys, 0.20 eV lower) and further off at other points. Here k is in the reciprocal axes of the conventional cell. Valleys with a barrier of under 15 meV between them count as one. Where two bands cross, the interpolation can make the crossing look like a valley.", "The sums count the calculated bands' states within 1.2 eV of the band edges, with BoltzTraP2's limit on the Fermi function's argument (fd._FD_XMAX) set to 60. For the second set, our script finds the mean squared velocity at each energy in bins of 0.005 meV, on up to eight randomly shifted k-meshes.", "BoltzTraP2 interpolated the bands from 343 k-points that symmetry leaves distinct, and misses further points near the edges by about 1 meV. The crystal's lattice planes lie up to 9.2 Å apart, so each k-point near a band edge was put on a line of 12 across the zone, at right angles to those planes. As a check, the sums were repeated with lines of half as many, and with a Fourier series that is smoother from one line to the next, each time with other random shifts. That changes the given tables of Seebeck coefficients and conductivities by 2% or less, with a coefficient's size taken as at least 86 μV/K and at most 500.", "The values without an axis are for grains of all orientations side by side. It can conduct under 5% as well along b as it does at best, so the coefficient there is of little use.", "The highest power factor is sought among the dopings of 10¹⁷ to 10²¹ per cm³ that give the coefficient the carriers' own sign, and leave the Fermi level within 0.5 eV of the gap. At 300, 600 and 900 K it is still rising at one of those limits.", "The remaining notes are on the crystal's structure and ground state.", "Only estimates put some other structures of this formula higher, so one may still be lower. They rest partly on a stored DFT result in the DFT code's r²SCAN, shifted by a fit to the scale of the DFT code's r²SCAN+rVV10, and partly on a structure that a learned potential relaxed, and DFT didn't."]}, "run_times": {"this_property": ["r²SCAN single point (24 atoms, 36 k-points): 9 s on 4 vCPUs (AMD EPYC).", "r²SCAN single point (24 atoms, 150 k-points): 8 s on 16 vCPUs (AMD EPYC).", "r²SCAN single point with band energies (24 atoms, 36 k-points, bands at 72 k-points): 12 s on 16 vCPUs (AMD EPYC).", "r²SCAN single point with band energies, 2 runs (24 atoms, 36 k-points): 13 s (bands at 14 k-points) and 15 s (bands at 27 k-points) on 4 vCPUs (AMD EPYC).", "r²SCAN+SOC single point with band energies, 2 runs (24 atoms, 36 k-points): 9 s (bands at 36 k-points) and 83 s (bands at 155 k-points) on 16 vCPUs.", "r²SCAN+SOC single point with band energies (24 atoms, 36 k-points, bands at 194 k-points): 2.3 min on 16 vCPUs (Intel Xeon).", "BoltzTraP2, band interpolation and Boltzmann transport, 3 runs (24 atoms, 14 bands): from 13 s (179 irreducible k-points) to 23 s (343 irreducible k-points) on 4 vCPUs (AMD EPYC), summing to 49 s.", "BoltzTraP2, band interpolation and search for valleys (24 atoms, 14 bands, 155 irreducible k-points): 2 s on 4 vCPUs (AMD EPYC).", "Together these used 73 vCPU-minutes."]}}